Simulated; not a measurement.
{"formula": "BPO4", "space_group": "I-4", "property": "point defect", "of": {"defect": "interstitial H"}, "method": {"name": "r²SCAN supercell at one k-point, searched from several starting structures in PBEsol, corrected for its size, and set against HSE06's band edges", "program": "VASP 6.6.1, with our DFT code for the band edges and the permittivity, and pydefect 0.10.1 for the correction", "known_error": "Hydrogen's levels were 0.07 eV from measured ones on average in eight semiconductors, though in wide gaps it came out deep where a shallow state is also seen; formation energies were 0.5 eV off for Schottky and Frenkel pairs, nearly all in halides, and a like calculation of neutral oxygen vacancies was 0.8 eV off."}, "notes": ["Charges from +1 to −1 were calculated, in a supercell of 78 atoms whose images lie 9.7 Å apart. There, at one mean-value k-point, away from Γ, VASP relaxed ten defect structures with PBEsol, and then, with r²SCAN, the best at each charge that the defect held. A relaxation stops, often at its first step in the second functional, once it is predicted to gain under 4 meV more in the first or 8 meV in the second, and that gain is counted. One that runs out of steps may have up to 50 meV left. The size correction (after Kumagai and Oba) uses a static permittivity of 4.6 to 5.1 by axis.", "Only its likeliest places were calculated, so a lower one may have been missed. Only the nearest neighbours are listed, so longer bonds may be left out. HSE06 often makes so wide a gap too narrow, by a few tenths of an eV or, in the widest, by over 2 eV, so levels may lie further from one edge or both than is given, and one just inside the true gap may be missed. The edges' error also passes into the formation energies of charged states, and of those with a shallow or localised carrier.", "The remaining notes are on the crystal's structure and ground state.", "The gap in r²SCAN is typically 20 to 30% too narrow, by our tests."], "values": {"host_band_gap_eV": 9.52, "stable_charges": [1, -1], "transition_levels": [{"charges": "+1/-1", "above_valence_band_eV": 5.39, "below_conduction_band_eV": 4.12}], "formation_energy_with_fermi_level_at_valence_band_top_eV": {"+1": -2.34, "0": 3.54, "-1": 8.44}, "formation_energy_with_fermi_level_in_mid_gap_eV": 2.41, "growth_for_these_energies": {"favours_the_defect": "most", "chemical_potentials_from_elements_at_0_K_eV": {"H": -0.71}, "in_equilibrium_with": ["H₂ gas at 1000 K and 1 bar"]}, "capture_of_a_carrier": {"charge_before": -1, "captures": "hole", "zero_phonon_line_eV": 4.9, "relaxation_energy_eV": 2.34, "mean_phonon_energy_meV": 90, "huang_rhys_factor": 26.1, "classical_barrier_to_nonradiative_capture_eV": 0.7, "emission_peak_if_radiative_eV": 2.56, "emission_width_at_300_K_eV": 1.11}}, "structure": {"cell": {"a": 4.351, "c": 6.66}, "sites": [["B", "2a", 0, 0, 0], ["P", "2c", 0, 0.5, 0.25], ["O", "8g", 0.1387, 0.2414, 0.1231]], "relaxed_in": "r²SCAN", "starting_structure": "a measured one from the Crystallography Open Database"}, "ground_state": {"method": "r²SCAN", "program": "our DFT code", "energy_above_hull_meV_per_atom": 0, "magnetic_order": "none"}, "notes_on_the_results": {"notes": ["Aligned by the mean electrostatic potential, HSE06's valence-band top lies 0.91 eV below r²SCAN's, and its conduction-band bottom 0.36 eV above r²SCAN's, whose gap is 8.25 eV with the supercell's settings. Unless it is said below, a deep level stays put while those edges move, so its depth changes by that edge's shift.", "The level (+1/−1) takes more than one electron at once (negative U), and there the charge 0 lies 0.49 eV higher.", "At a charge of +1, it has 1 O at 1.00 Å. At a charge of −1, it has 1 P at 1.40 Å.", "At a charge of −1 the defect can capture a hole from the valence-band top, which frees 4.90 eV. The atoms then move, by 3.9 amu^½ Å in mass-weighted distance, and give 2.34 eV to phonons, so the emission peaks at 2.56 eV. Of that relaxation, 0.36 eV is the correction for the cell's size, mostly for the ions' polarisation beyond it. The motion and its forces are only those within the cell. By the forces that set off that motion, the phonons' mean energy is 90 meV, and so the Huang–Rhys factor is 26. That makes the band 1.08 eV wide at half its height in the cold, and 1.11 eV at 300 K. The two states' parabolas cross 0.70 eV up, which is the classical barrier to capture without light. Any error in HSE06's gap passes into these energies. This capture is at the level (0/−1), 4.90 eV above the valence-band top and 4.62 eV below the conduction-band bottom. That isn't among the levels above, since the state at a charge of 0 misses being stable by 0.49 eV where it comes nearest. In that state, with one unpaired electron and 71% of the atoms' spin on one H, it has 4 O at 2.16 to 2.22 Å. Stiff modes rule the phonons' mean energy, so the Huang–Rhys factor is a lower bound. The hole is taken from its band's edge, though by this method it first traps itself in this crystal, by 1.01 eV, which would lower the zero-phonon line by as much. In our tests in GaN, this method's emission peaks were 0.15 to 0.9 eV too low.", "H₂ is taken as no richer than at 1000 K and 1 bar, and all else is at 0 K. Steam and hydrogen's other gaseous compounds are counted only as solids at 0 K, so in a crystal that hydrogen reduces easily the true formation energy is higher. With the Fermi level less than 2.34 eV above the valence-band top, or less than 1.07 eV below the conduction-band bottom, its energy is below zero, so it would form until it had pushed the Fermi level back."]}, "run_times": {"this_property": ["Our DFT code, r²SCAN single point (6 atoms, 144 k-points): 3 s on 4 vCPUs (AMD EPYC).", "Our DFT code, HSE06 single point with band energies (6 atoms, 75 k-points, bands at 4 k-points): 16 s on 16 vCPUs (AMD EPYC).", "Our DFT code, r²SCAN single point with band energies (6 atoms, 7×7×7 k-mesh, bands at 4 k-points): 8 s on 4 vCPUs (AMD EPYC).", "Our DFT code, r²SCAN DFPT Γ-point phonons, permittivity and Born charges with their ground state (6 atoms, 144 k-points, further k-points of its own for the field's response): 12 s on 4 vCPUs (AMD EPYC).", "pydefect, finite-size charge corrections, 11 runs: 2 s each on 4 vCPUs (AMD EPYC), summing to 22 s.", "Its runs, timed or not, include those on the perfect crystal, and any on an element, but not those behind its hull of competing phases."]}}